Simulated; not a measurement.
{"formula": "La2Ag2Sn", "space_group": "Immm", "property": "Mössbauer parameters", "of": {"nucleus": "119Sn"}, "method": {"name": "r²SCAN", "program": "dft", "known_error": "In our tests its isomer shifts missed 27 measured ones by 0.12 mm/s on average, and its splittings were typically a quarter off, and too large for tin(II)."}, "notes": ["The parameters are for atoms at rest. Velocities are for the γ ray of 23.87 keV. The splitting has the sign of eQVzz, for the excited level's tabulated quadrupole moment Q of −132 mb (Stone, IAEA, INDC(NDS)-0833, 2021).", "The isomer shift is against CaSnO₃ or SnO₂, from the density at the nucleus by a straight line that is fitted to the measured shifts of 27 sites. How well it ranks similar crystals hasn't been tested.", "Spin–orbit coupling is left out, which can move the gradients at and beside Sn. In our tests it moved some heavy elements' by next to nothing, and Bi's in Bi₂Se₃ by over half."], "structure": {"cell": {"a": 4.614, "b": 6.311, "c": 9.191}, "sites": [["La", "4i", 0, 0, 0.296], ["Ag", "4g", 0, 0.2812, 0], ["Sn", "2b", 0, 0.5, 0.5]], "relaxed_in": "r²SCAN", "starting_structure": "a calculated one from the Alexandria database"}, "values": {"sites": {"Sn": {"isomer_shift_mm_per_s": 1.75, "quadrupole_splitting_mm_per_s": 0.65, "Vzz_1e21_V_per_m2": -7.67, "asymmetry": 0.42, "Vzz_axis": "along c"}}}, "ground_state": {"method": "r²SCAN", "program": "dft", "energy_above_hull_meV_per_atom": 90, "magnetic_order": "none"}, "notes_on_the_results": {"notes": ["By Löwdin's projections, Sn's valence shell holds 1.46 s and 3.28 p electrons, of which the p orbital along the axis of Vzz holds 1.14 electrons, and the two across it 1.07 each on average. These counts move charge from anions to cations, so they compare only between sites with like neighbours, and to about 0.03 electron. In our tests an imbalance of under 0.2 electron followed the gradient poorly. In a few test crystals an s electron was worth about +3.6 mm/s of shift, and a p electron −0.4."]}, "run_times": {"this_property": ["r²SCAN single point with electric field gradients (5 atoms, 3,200 k-points): 17 s on 16 vCPUs (AMD EPYC).", "r²SCAN single point with electric field gradients (5 atoms, 1,536 k-points): 28 s on 4 vCPUs (AMD EPYC).", "r²SCAN single point (5 atoms, 768 k-points): 21 s on 4 vCPUs (AMD EPYC).", "Together these used 7.8 vCPU-minutes."]}}